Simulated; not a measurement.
{"material": "amorphous Y₂O₃", "defect": "Gd in place of Y", "method": "These results are calculated by density functional theory, in the hybrid HSE06 unless a key names another functional. The film is modelled by 6 periodic cells, with no surface, which were chosen from 12 for a low energy and a wide gap. First the learned potential PET-MAD-S 1.6 quenched them from the melt at about 600 K/ps, with springs to keep hot anions from pairing. r²SCAN then aged each by keeping whichever of over 100 local disturbances lowered it, and r²SCAN+rVV10 relaxed it to zero stress. Plain r²SCAN then relaxed its atoms once more. Each site is a random Y atom of a cell. The film only relaxes about the defect, and isn't melted or annealed with it, so an impurity that was there during growth may be bonded otherwise. Our plane-wave PAW DFT code relaxed each charge at fixed volume and spin, first in r²SCAN (500 eV) from distorted starts and from the neighbouring charges' structures, and then in HSE06 (450 eV) from the best of those, at the k-point (¼, ¼, ¼), with Γ too for the band edges. Spin–orbit coupling and zero-point motion are left out. Charged cells have Kumagai and Oba's correction, and vertical levels that of Gake et al., both in our own code, with the film's dielectric constants from perturbation theory in r²SCAN, at Γ in one to three of its cells.", "known_error": "In our tests, mostly on vacancies, H and main-group guests in oxides and nitrides, a site's thermodynamic level in HSE06 moved by 0.05 eV in VASP at the same structures (root mean square), by 0.2 in a cell four times as large, and by 0.2 with 60% more starts, which moved a mean of six sites by 0.1. Most hardly moved, and a few by 1 eV or more. Those starts moved HSE06's vertical levels by 0.4 eV, and formation energies in both HSE06 and r²SCAN by 0.2, apart from two sites in Si₃N₄. Where we compared them, HSE06's gaps of such cells lay from about 1.5 eV under measured ones (SiO₂ and AlN) to about 1 over (Nb₂O₅), so whether a level near an edge is in a real film's gap isn't settled.", "check_against_measurements": "In HSE06, eleven vertical levels in amorphous oxides were 0.9 eV from measured absorption, photoemission and detrapping energies (root mean square), which misses our bar of 0.6, though an absorption also has the attraction that these leave out. The error in a change was 1.2 eV, against 2.1 for predicting none. HSE06's thermodynamic levels in two silicate glasses failed against redox potentials in melts: under 80% of pairs were in order, and changes were worse than predicting none. A melt compensates each charge and these cells don't, and the errors follow the defect's charge, by about 1 eV for each unit.", "warnings": ["Where a relaxed state has an unpaired hole on the film's anions, its spin was only tried parallel to the 4f shell's."], "definitions": "A level is the Fermi level at which two relaxed charges are equal in energy, whatever barrier lies between them. A vertical level keeps the atoms of its first charge, and has no attraction between electron and hole. Each method's edges are its own highest filled and lowest empty levels of the same cell with nothing added. They can be tail states, and they and the film's own traps can lie on the miscoordinated atoms that a fast quench leaves. U is the level at which a charge gains an electron less that at which it loses one. It is given only at sites where every carrier is on or beside the defect, and the spin on the Gd changes in both steps with no bond between anions made or broken, so its mean needn't be the difference of the mean levels. A carrier counts as spread if under about half of it lies in a sphere of 15 atoms' volume. So small a cell can't hold a shallow, hydrogen-like state. A state with no unpaired electron is spin-restricted. Each method has its own state of each charge, which is the lowest that it found, except that one with a spread carrier has to be 0.7 eV lower to count, and one with a carrier trapped elsewhere 0.5 eV. Charges that weren't tried can be lower, as the film itself can trap further carriers. A bond is any contact within 0.45 Å of the covalent radii's sum that no third atom bridges at over 80°. Formation energies have the Fermi level at the method's own valence edge, and exchange atoms with hcp Gd and hcp Y. They leave out what the glass itself gained, where undoing the defect shows a gain. If the Gd held all the change, its formal valence would be the charge plus 3. An atom's spin or share is that in its Voronoi cell.", "charges_tried": ["+1", "0", "−1"], "site": "2 of 6", "place_angstrom": [8.48, 10.14, 1.53], "bonds_of_the_Y_that_was_there_in_r2scan": "O at 2.24, O at 2.25, O at 2.28, O at 2.29, O at 2.31, O at 2.34 Å", "the_host_cells_atoms_by_number_of_bonds_in_r2scan": {"O": {"3": 4, "4": 47, "5": 11, "6": 1}, "Y": {"5": 3, "6": 27, "7": 12}}, "structure_before_relaxing_made_from_the_r2scan_host": {"lattice_angstrom": [[11.455, 0.092, 0.089], [0.092, 11.572, -0.126], [0.09, -0.124, 11.455]], "positions_angstrom": {"O1": [4.15, 7.59, 1.45], "O2": [3.32, 0.15, 6.39], "O3": [8.5, 4.75, 6.51], "O4": [3.83, 10.41, 1.2], "O5": [8.92, -0.12, 9.25], "O6": [6.04, 8.79, 7.03], "O7": [9.26, 0.54, 0.74], "O8": [3.21, 8.21, 4.24], "O9": [7.37, 13.41, 3.68], "O10": [1.26, 9.61, 11.35], "O11": [6.5, 11.57, 6.21], "O12": [5.16, 11.05, 3.72], "O13": [8.3, 5.73, 9.24], "O14": [3.01, 2.7, 5.67], "O15": [9.29, 10.28, 6.3], "O16": [1.17, 6.9, 1.52], "O17": [6.45, 7.54, 3.89], "O18": [9.6, 9.3, 11.13], "O19": [0.4, 8.62, 5.49], "O20": [8.01, 2.88, 9.54], "O21": [9.29, 7.41, 6.0], "O22": [3.98, 9.68, 9.86], "O23": [5.86, 2.96, 6.08], "O24": [5.26, 3.22, 8.71], "O25": [3.63, 4.9, 2.21], "O26": [6.92, 2.19, 1.05], "O27": [11.32, 3.53, 6.54], "O28": [2.97, 9.13, 7.36], "O29": [8.6, 8.38, 8.49], "O30": [8.04, 9.95, 3.77], "O31": [5.69, 5.8, 7.68], "O32": [11.65, 6.33, 7.05], "O33": [6.07, 7.44, 9.97], "O34": [3.59, 5.32, 4.93], "O35": [9.76, 6.69, 3.42], "O36": [2.46, 3.6, 8.33], "O37": [0.7, 0.8, 0.2], "O38": [7.3, 8.3, 1.05], "O39": [4.67, 4.47, 11.12], "O40": [4.44, 2.32, 3.11], "O41": [-0.59, 4.27, 9.55], "O42": [10.25, 3.59, 0.99], "O43": [6.17, 0.18, 9.04], "O44": [7.22, 5.12, 11.94], "O45": [0.8, 5.19, 4.1], "O46": [1.7, 10.59, 3.31], "O47": [2.89, 6.92, 9.91], "O48": [2.9, 0.8, 9.14], "O49": [0.15, 7.43, 9.55], "O50": [6.61, 10.89, 0.46], "O51": [6.46, 4.93, 3.2], "O52": [9.55, 3.8, 3.85], "O53": [9.9, 0.8, 3.59], "O54": [0.5, 0.48, 5.97], "O55": [8.9, 1.73, 6.65], "O56": [0.16, 10.06, 8.44], "O57": [1.88, 4.11, 11.0], "O58": [9.65, 6.49, 0.62], "O59": [10.59, 9.57, 2.28], "O60": [4.03, 1.57, 0.29], "O61": [0.95, 2.18, 3.07], "O62": [2.92, 6.2, 7.37], "O63": [-0.2, 1.56, 8.88], "Y64": [9.75, 3.48, 7.99], "Y65": [6.03, 9.42, 4.78], "Y66": [4.6, 6.49, 3.45], "Y67": [7.4, 3.78, 4.8], "Y68": [0.33, 2.67, 10.79], "Y69": [7.76, 6.56, 2.3], "Y70": [6.23, 4.97, 9.73], "Y71": [1.9, -1.37, 5.56], "Y72": [1.86, 8.81, 9.34], "Y73": [5.47, 3.79, 1.54], "Y74": [1.27, 5.49, 8.82], "Y75": [7.63, 10.21, 7.83], "Y76": [5.14, 0.53, 1.92], "Y77": [10.67, 8.26, 7.6], "Y78": [8.28, 7.58, 10.51], "Y79": [7.5, 0.82, 10.76], "Y80": [4.35, 10.89, 8.0], "Y81": [6.79, 1.95, 7.79], "Y82": [10.51, 11.75, 7.42], "Y83": [4.1, 4.32, 6.89], "Y84": [-0.35, 5.28, 2.22], "Y85": [9.95, 8.81, 4.38], "Y86": [8.99, 4.65, -0.48], "Y87": [1.83, 1.78, 7.3], "Y88": [1.93, 6.74, 5.53], "Y89": [11.24, 8.05, 11.92], "Y90": [11.06, 2.31, 4.8], "Y91": [4.47, 7.55, 8.27], "Y92": [2.95, 5.94, 0.39], "Y93": [11.67, 0.2, 2.39], "Y94": [2.51, 8.91, 2.22], "Y95": [10.78, 11.05, 10.46], "Y96": [3.64, 2.83, 10.08], "Y97": [8.29, 11.86, 4.87], "Y98": [7.64, 6.74, 7.28], "Y99": [2.63, 3.6, 3.69], "Y100": [5.28, 8.99, 0.15], "Y101": [8.83, 2.24, 2.2], "Y102": [10.34, 5.51, 5.44], "Y103": [4.73, 1.3, 5.06], "Y104": [2.81, -0.21, 11.18], "Gd105": [8.48, 10.14, 1.53]}}, "gap_in_hse06_ev": 5.22, "gap_in_r2scan_ev": 4.22, "levels": [{"charges": "+1/0", "above_valence_edge_in_hse06_ev": 0.44, "below_conduction_edge_in_hse06_ev": 4.79, "above_valence_edge_in_r2scan_ev": -0.26, "notes_on_hse06": ["Here the spin changes on the atoms beside the Gd, and hardly on the Gd itself."]}, {"charges": "0/−1", "above_valence_edge_in_hse06_ev": 4.82, "below_conduction_edge_in_hse06_ev": 0.41, "above_valence_edge_in_r2scan_ev": 4.04, "notes_on_hse06": ["Here a carrier lies mainly on the film's atoms beyond the defect's first neighbours at charge −1, in a trap that the film has anyway or that the defect made."]}], "vertical_levels": [{"from_charge": "+1", "to_charge": "0", "above_valence_edge_in_hse06_ev": 2.23, "below_conduction_edge_in_hse06_ev": 2.99}], "gained_by_the_glass_itself_in_r2scan_ev": 0.02, "states_in_hse06": [{"charge": "+1", "unpaired_electrons": 8, "carriers": "on or beside the defect", "lowest_of_the_charges_tried_at_fermi_levels": "below 0.44 eV", "formation_energy_in_r2scan_ev": 0.64, "correction_included_in_hse06_ev": 0.18, "bonds_of_the_added_Gd": "O at 2.22, O at 2.24, O at 2.25, O at 2.28, O at 2.32, O at 2.83 Å", "atoms_with_most_spin": [{"atom": "Gd105", "spin": 6.99}, {"atom": "O59", "spin": 0.7, "from_the_added_atom_angstrom": 2.8, "bonds": "Y at 2.45, Y at 2.52, Y at 2.70, Gd at 2.83, Y at 2.87 Å"}, {"atom": "O46", "spin": 0.29, "from_the_added_atom_angstrom": 5.0, "bonds": "Y at 2.11, Y at 2.18, Y at 2.23 Å"}], "other_minima": [{"uncorrected_energy_over_this_in_hse06_ev": -0.3, "unpaired_electrons": 8, "carriers": "some trapped elsewhere in the film"}, {"uncorrected_energy_over_this_in_hse06_ev": 0.06, "unpaired_electrons": 8, "carriers": "some trapped elsewhere in the film"}], "unpaired_electrons_tried_in_either_method": [8], "starts": {"HSE06": 3, "r²SCAN": 12}, "largest_force_ev_per_angstrom": 0.037, "relaxed_positions_of_atoms_that_moved_over_0.15_angstrom": {"O1": [4.0, 7.6, 1.41], "O4": [3.63, 10.38, 1.18], "O6": [5.93, 8.98, 7.08], "O8": [3.01, 8.18, 4.16], "O13": [8.17, 5.66, 9.31], "O18": [9.6, 9.2, 11.34], "O20": [8.14, 2.73, 9.45], "O26": [7.32, 2.71, 0.76], "O38": [7.15, 8.39, 1.05], "O44": [7.12, 5.41, 11.87], "O46": [1.46, 10.48, 3.3], "O50": [6.53, 11.07, 0.57], "O59": [10.95, 9.57, 2.41], "Y70": [6.05, 5.16, 9.79], "Y76": [4.87, 0.43, 1.95], "Y78": [8.17, 7.49, 10.62], "Y86": [8.78, 4.47, -0.4], "Y89": [11.25, 7.83, 11.71], "Y93": [11.7, 0.37, 2.37], "Y94": [2.28, 8.83, 2.14], "Y95": [10.76, 10.92, 10.56], "Gd105": [8.32, 10.22, 1.57]}}, {"charge": "0", "unpaired_electrons": 7, "carriers": "on or beside the defect", "lowest_of_the_charges_tried_at_fermi_levels": "above 0.44 eV and below 4.82 eV", "formation_energy_in_r2scan_ev": 0.38, "bonds_of_the_added_Gd": "O at 2.27, O at 2.27, O at 2.32, O at 2.32, O at 2.35, O at 2.36 Å", "atoms_with_most_spin": [{"atom": "Gd105", "spin": 6.98}], "unpaired_electrons_tried_in_either_method": [7], "starts": {"HSE06": 3, "r²SCAN": 16}, "largest_force_ev_per_angstrom": 0.018}, {"charge": "−1", "unpaired_electrons": 8, "carriers": "some trapped elsewhere in the film", "lowest_of_the_charges_tried_at_fermi_levels": "above 4.82 eV", "formation_energy_in_r2scan_ev": 4.41, "correction_included_in_hse06_ev": 0.03, "bonds_of_the_added_Gd": "O at 2.26, O at 2.28, O at 2.29, O at 2.31, O at 2.35, O at 2.36 Å", "atoms_with_most_spin": [{"atom": "Gd105", "spin": 6.98}, {"atom": "Y78", "spin": 0.21, "from_the_added_atom_angstrom": 3.5, "bonds": "O at 2.17, O at 2.25, O at 2.26, O at 2.26, O at 2.33, O at 2.68 Å"}, {"atom": "Y75", "spin": 0.21, "from_the_added_atom_angstrom": 5.2, "bonds": "O at 2.18, O at 2.27, O at 2.28, O at 2.35, O at 2.38, O at 2.44 Å"}, {"atom": "Y100", "spin": 0.12, "from_the_added_atom_angstrom": 3.7, "bonds": "O at 2.28, O at 2.29, O at 2.30, O at 2.32, O at 2.35, O at 2.35 Å"}], "other_minima": [{"uncorrected_energy_over_this_in_hse06_ev": 0.09, "unpaired_electrons": 8}], "unpaired_electrons_tried_in_either_method": [8], "starts": {"HSE06": 2, "r²SCAN": 16}, "largest_force_ev_per_angstrom": 0.021, "relaxed_positions_of_atoms_that_moved_over_0.15_angstrom": {"O33": [5.9, 7.28, 10.04], "O50": [6.55, 10.96, 0.61], "Y78": [8.14, 7.72, 10.45]}}]}